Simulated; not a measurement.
{"formula": "KHgF6", "space_group": "P-1", "property": "effective masses", "method": {"name": "r²SCAN without spin–orbit coupling or phonons, as the bare bands' conductivity masses, averaged over each edge's carriers at 300 K", "program": "The DFT code and BoltzTraP2 26.3.1"}, "notes": ["A carrier's mass is the harmonic mean over directions.", "The distance to the next band is the least at one k-point, among the states within 0.1 eV of the edge.", "The moments are held in their order, which a real crystal may have lost at 300 K. Another order, even of nearly the same energy, can halve or double a heavy mass.", "Values are capped at 50 mₑ. A heavier mass is only rough, and the interpolation's noise can make it far too light.", "The remaining notes are on the crystal's structure and ground state.", "Where the moments lie on non-metals, the gap in r²SCAN can be far narrower than a hybrid functional's.", "r²SCAN can choose the wrong magnetic order, or give one to a crystal that really has none."], "caution": "Some of these results are doubtful; see the notes after them.", "structure": {"cell": {"a": 4.766, "b": 5.437, "c": 5.766, "alpha": 76.37, "beta": 66.01, "gamma": 78.76}, "sites": [["K", "1a", 0, 0, 0], ["Hg", "1h", 0.5, 0.5, 0.5], ["F", "2i", 0.0666, 0.5125, 0.7216], ["F", "2i", 0.4354, 0.8001, 0.2064], ["F", "2i", 0.4651, 0.2394, 0.3403]], "relaxed_in": "r²SCAN", "starting_structure": "a calculated one from the Alexandria database"}, "values": {"electron_mass_mₑ": "over 50", "electron_masses_by_direction_mₑ": {"at 19° from [011]": 45, "at 25° from [11−1]": "over 50", "at 16° from [1−10]": "over 50"}, "electron_density_of_states_mass_mₑ": 25, "effective_density_of_conduction_states_at_300_K_per_cm3": 3.2e+21, "distance_to_the_next_conduction_band_of_its_spin_eV": 0.11, "hole_mass_mₑ": 4.2, "hole_masses_by_direction_mₑ": {"at 7° from [01−1]": 1.6, "at 7° from [011]": 13, "at 6° from the normal to the bc plane": "over 50"}, "hole_density_of_states_mass_mₑ": 8.3, "effective_density_of_valence_states_at_300_K_per_cm3": 6.1e+20, "distance_to_the_next_valence_band_of_its_spin_eV": 0.46}, "ground_state": {"method": "r²SCAN", "program": "dft", "energy_above_hull_meV_per_atom": 49, "magnetic_order": "antiferromagnetic"}, "notes_on_the_results": {"notes": ["Electrons: 45.2 mₑ at 19° from [011], 120 at 25° from [11−1] and 160 at 16° from [1−10], with a harmonic mean of 81. Their density-of-states mass, with all bands and valleys, is 25.4 mₑ. At the edge's own wavevector, the next band of its spin lies 0.21 eV higher. Among the states within 0.1 eV of the edge, that vertical distance falls to about 0.11 eV.", "Holes: 1.60 mₑ at 7° from [01−1], 13.1 at 7° from [011] and 90 at 6° from the normal to the bc plane, with a harmonic mean of 4.21. Their density-of-states mass, with all bands and valleys, is 8.35 mₑ. At the edge's own wavevector, the next band of its spin lies 0.62 eV lower. Among the states within 0.1 eV of the edge, that vertical distance falls to about 0.46 eV.", "The gap of these bands, 0.95 eV, is well under HSE06's, 2.14, so their edges may be other states than the real ones, or have other shapes.", "The magnetic cell is twice as large as the crystal's primitive cell. That folds the bands, so the next band can be the same one, brought from another wavevector.", "The remaining notes are on the crystal's structure and ground state.", "The crystal's relaxation moved far from the starting structure.", "Started from a learned potential's guess instead, DFT relaxes the crystal into another form, with space group P-1 and 17.49 Å³ per atom, which is 7 meV per atom lower, and which the energy above the hull doesn't count."], "on_the_method": {"known_error": "We have no test on magnets or on bands as narrow as its electrons' and holes', whose masses depend strongly on the functional, and whose real carriers often hop as small polarons."}}, "run_times": {"this_property": ["r²SCAN single point with band energies, 6 runs (16 atoms, 168 k-points, spin-polarised): from 9 s (bands at 1 k-point) to 74 s (bands at 320 k-points) on 16 vCPUs, summing to 3.2 min.", "BoltzTraP2, band interpolation and Boltzmann transport (16 atoms, 8 bands, 473 irreducible k-points): 9 s on 4 vCPUs (AMD EPYC).", "Together these used 52 vCPU-minutes."]}}